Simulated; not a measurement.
{"formula": "ScTi3Ir4", "space_group": "P4/mmm", "property": "electric field gradients and quadrupole couplings", "method": {"name": "r²SCAN", "program": "dft", "known_error": "These runs use's own PAW data, which differ from the ground state's."}, "notes": ["The gradients are for atoms at rest. Vzz is the tensor's principal value of largest size. A coupling is the size of eQVzz/h, for the isotope's tabulated quadrupole moment Q (Stone, IAEA, INDC(NDS)-0833, 2021). A site's number counts its element's sites in the structure's order.", "Spin–orbit coupling is left out, which can move the gradients at and beside Ir. In our tests it moved some heavy elements' by next to nothing, and Bi's in Bi₂Se₃ by over half."], "caution": "Some of these results are doubtful; see the notes after them.", "structure": {"cell": {"a": 4.218, "c": 6.893}, "sites": [["Sc", "1a", 0, 0, 0], ["Ti", "1b", 0, 0, 0.5], ["Ti", "1c", 0.5, 0.5, 0], ["Ti", "1d", 0.5, 0.5, 0.5], ["Ir", "4i", 0, 0.5, 0.265]], "relaxed_in": "r²SCAN", "starting_structure": "a calculated one from the Alexandria database"}, "values": {"sites": {"Sc": {"Vzz_1e21_V_per_m2": -0.83, "asymmetry": 0.0, "isotope": "45Sc", "quadrupole_coupling_size_MHz": 4.43, "highest_NQR_line_MHz": 0.948}, "Ti1": {"Vzz_1e21_V_per_m2": 0.23, "asymmetry": 0.0, "isotope": "49Ti", "quadrupole_coupling_size_MHz": 1.39, "highest_NQR_line_MHz": 0.298}, "Ti2": {"Vzz_1e21_V_per_m2": -1.5, "asymmetry": 0.0, "isotope": "49Ti", "quadrupole_coupling_size_MHz": 8.94, "highest_NQR_line_MHz": 1.91}, "Ti3": {"Vzz_1e21_V_per_m2": 0.24, "asymmetry": 0.0, "isotope": "49Ti", "quadrupole_coupling_size_MHz": 1.45, "highest_NQR_line_MHz": 0.312}, "Ir": {"Vzz_1e21_V_per_m2": 6.11, "asymmetry": 0.78, "Vzz_axis": "along c", "isotope": "191Ir", "quadrupole_coupling_size_MHz": 120, "highest_NQR_line_MHz": 66.1}}}, "ground_state": {"method": "r²SCAN", "program": "dft", "energy_above_hull_meV_per_atom": 47, "magnetic_order": "none"}, "notes_on_the_results": {"notes": ["By Löwdin's projections in the DFT code, Ir's d orbitals hold 8.02 electrons, and dxy + dx²−y² − (dxz + dyz)/2 − dz² is −0.11, with z along the axis of Vzz. These counts move charge from anions to cations, so they compare only between sites with like neighbours, and to about 0.03 electron. A positive imbalance makes Vzz more positive, but uneven p orbitals, which aren't counted, often outweigh it.", "The gradient at Ir is less sure than the known error says.", "At Sc, Ti1, Ti2 and Ti3, a coarser mesh of k-points may change the gradient by up to a quarter, or by 0.04 × 10²¹ V/m² where it is small."]}, "run_times": {"this_property": ["r²SCAN single point with electric field gradients (8 atoms, 3,136 k-points): 56 s on 4 vCPUs (Intel Xeon).", "r²SCAN single point with electric field gradients on a coarser k-mesh as a check (8 atoms, 1,452 k-points): 49 s on 4 vCPUs (Intel Xeon).", "r²SCAN single point (8 atoms, 720 k-points): 25 s on 4 vCPUs (AMD EPYC).", "Together these used 8.7 vCPU-minutes."]}}